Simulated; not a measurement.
{"formula": "Ca2Al(SO4)2ClF2·4H2O", "space_group": "I4/m", "property": "band gap under pressure", "method": {"name": "r²SCAN, from cells of slightly less and more volume with the shape and atoms relaxed, at 0 K", "program": "dft", "known_error": "In our tests of r²SCAN on nine mostly stiff crystals without moments, the gap's dE/d ln V was on average 1.0 eV from the measured one and its dE/dP 7 meV per GPa, though a soft crystal's error per GPa can be many times that."}, "notes": ["The remaining notes are on the crystal's structure and ground state.", "The gap in r²SCAN is typically 20 to 30% too narrow, by our tests."], "values": {"gap_slope_with_pressure_meV_per_GPa": 95.3, "gap_slope_with_log_volume_eV": -4.21, "least_direct_gap_slope_with_log_volume_eV": -3.92, "hydrostatic_bulk_modulus_GPa": 44.1}, "structure": {"cell": {"a": 6.842, "c": 13.266}, "sites": [["Ca", "4e", 0, 0, 0.2997], ["Al", "2a", 0, 0, 0], ["H", "16i", 0.1062, 0.3371, 0.0601], ["S", "4d", 0, 0.5, 0.25], ["Cl", "2b", 0, 0, 0.5], ["O", "8h", 0.0502, 0.2759, 0], ["O", "16i", 0.067, 0.6631, 0.3148], ["F", "4e", 0, 0, 0.1323]], "relaxed_in": "r²SCAN", "starting_structure": "a measured one from the Crystallography Open Database"}, "ground_state": {"method": "r²SCAN", "program": "dft", "energy_above_hull_meV_per_atom": 2, "band_gap_eV": 6.32, "magnetic_order": "none"}, "notes_on_the_results": {"notes": ["With 2% less and more volume (steps of 0.02 in ln V), and the shape and atoms relaxed, the pressure changes by +0.92 and −0.85 GPa, which is a bulk modulus of 44.1 GPa. Each 1% of volume changes a by 0.41% and c by 0.17%.", "The r²SCAN gap changes by +84 meV when squeezed and by −84 meV when stretched, so dE/d ln V is −4.21 eV and dE/dP is 95.3 meV per GPa.", "The least direct gap changes by +79 meV when squeezed and by −78 meV when stretched, so its dE/d ln V is −3.92 eV and its dE/dP is 88.9 meV per GPa."]}, "run_times": {"this_property": ["r²SCAN relaxation in a fixed cell, 5 runs (28 atoms, 128 k-points): from 10 s (1 step) to 29 s (7 steps) on 16 vCPUs (AMD EPYC), summing to 88 s.", "r²SCAN single point with band energies, 3 runs (28 atoms, 32 k-points, bands at 37 k-points): 7 to 10 s each on 16 vCPUs (AMD EPYC), summing to 24 s.", "Together these used 30 vCPU-minutes."]}}